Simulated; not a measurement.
{"formula": "Cs4NaCr3Br12", "space_group": "Im-3m", "property": "electric field gradients and quadrupole couplings", "method": {"name": "r²SCAN+U+rVV10 (U = 1 eV on Cr)", "program": "dft", "known_error": "In our tests on 74 crystals, none a known magnet or with a U, 83 quadrupole couplings lay typically 10% from the measured ones, but small ones can be far off, and in four salts with nearly degenerate d orbitals Fe's Mössbauer splittings were mostly 1.6 to 3 times too large."}, "notes": ["The gradients are for atoms at rest. Vzz is the tensor's principal value of largest size. A coupling is the size of eQVzz/h, for the isotope's tabulated quadrupole moment Q (Stone, IAEA, INDC(NDS)-0833, 2021). A site's number counts its element's sites in the structure's order.", "The gradients are those of the magnetic state, whose order, uneven filling of the orbitals or slight distortion can give a site a gradient or an asymmetry that the structure's symmetry forbids. Where it makes a site's atoms differ, the largest is given. An NQR line leaves out the hyperfine field of that order, which would split it.", "The remaining notes are on the crystal's structure and ground state.", "r²SCAN+U+rVV10 can choose the wrong magnetic order, or give one to a crystal that really has none."], "caution": "Some of these results are doubtful; see the notes after them.", "structure": {"cell": {"a": 10.689}, "sites": [["Cs", "8c", 0.25, 0.25, 0.25], ["Na", "2a", 0, 0, 0], ["Cr", "6b", 0, 0.5, 0.5], ["Br", "12d", 0.25, 0, 0.5], ["Br", "12e", 0.266, 0, 0]], "relaxed_in": "r²SCAN+U+rVV10 (U = 1 eV on Cr)", "starting_structure": "a calculated one from the Alexandria database"}, "values": {"sites": {"Cs": {"Vzz_1e21_V_per_m2": 0.27, "asymmetry": 0.0, "isotope": "133Cs", "quadrupole_coupling_size_MHz": 0.022, "highest_NQR_line_MHz": 0.005}, "Na": {"Vzz_1e21_V_per_m2": 0.0}, "Cr": {"Vzz_1e21_V_per_m2": 2.18, "asymmetry": 0.0, "isotope": "53Cr", "quadrupole_coupling_size_MHz": 7.92, "highest_NQR_line_MHz": 3.96}, "Br1": {"Vzz_1e21_V_per_m2": 32.1, "asymmetry": 0.0, "Vzz_axis": "along ⟨100⟩ (towards a neighbouring Cr)", "isotope": "79Br", "quadrupole_coupling_size_MHz": 239, "highest_NQR_line_MHz": 120}, "Br2": {"Vzz_1e21_V_per_m2": 22.3, "asymmetry": 0.0, "Vzz_axis": "along ⟨100⟩ (towards a neighbouring Cr)", "isotope": "79Br", "quadrupole_coupling_size_MHz": 167, "highest_NQR_line_MHz": 83.3}}}, "ground_state": {"method": "r²SCAN+U+rVV10", "program": "dft", "energy_above_hull_meV_per_atom": 5, "magnetic_order": "ferromagnetic"}, "notes_on_the_results": {"notes": ["By Löwdin's projections, Br1's p orbital along the axis of Vzz holds 1.67 electrons, and the two across it 1.87 each on average; Br2's p orbital along the axis of Vzz holds 1.73 electrons, and the two across it 1.87 each on average. These counts move charge from anions to cations, so they compare only between sites with like neighbours, and to about 0.03 electron. In our tests such counts followed large changes of a gradient, but not always those of about 10%.", "At Cs and Cr, a coarser mesh of k-points may change the gradient by up to a quarter, or by 0.04 × 10²¹ V/m² where it is small.", "The remaining notes are on the crystal's structure and ground state.", "The gap depends on the magnetic order: on the k-points of the final runs in r²SCAN+U+rVV10, an order with opposed spins at +16.0 meV per Cr has a gap of about 0.3 eV, where the given order has none.", "The Cr ions lie on a symmetry axis and, by a rough count from the net moment, may have their d level partly filled, and no run started from a Jahn–Teller distortion that alternates from ion to ion. So r²SCAN+U+rVV10 could have missed a gap that needs such a distortion, or an order of the orbitals or charges.", "The electrons with a U may settle in several states, and this is the lowest that a search found in this cell.", "The crystal comes out as a metal with its U, which suits insulators: a U favours moments, and an order of charges or orbitals that would open a gap can be missed."]}, "run_times": {"this_property": ["r²SCAN+U+rVV10 single point with electric field gradients, 2 runs (20 atoms, spin-polarised): 35 s (6×6×6 k-mesh) and 39 s (7×7×7 k-mesh) on 16 vCPUs (Intel Xeon).", "r²SCAN+U+rVV10 single point (20 atoms, 256 k-points, spin-polarised): 73 s on 16 vCPUs (Intel Xeon).", "Together these used 39 vCPU-minutes."]}}